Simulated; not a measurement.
{"step": "CH3Br* → CH3* + Br*", "face": "ZrSi₂(021)", "about": "Part of a network of reactions for the thermal atomic layer deposition of ZrSi2 on itself. The slab was cut from the crystal at rev-vdW-DF2's lattice (a = 3.698, b = 14.789, c = 3.674 Å), and is 8.9 Å thick, with its lowest 56% of atoms held and Si outermost. In rev-vdW-DF2 it had the lowest surface energy, by only 2.8%, of 36 endings of 9 low-index faces that aren't polar, each in its smallest cell, at chemical potentials midway between those of the film's equilibria with its two neighbouring solids. In rev-vdW-DF2's tests of this slab with Cl, CO and an adatom, a finer k-mesh than the energies' moved an energy of adsorption by up to 0.02 eV (1.3%), a wider cell (where the site was the same) by 0.03 eV (2.3%), and more held layers by 0.10 eV (7.1%), where the percentages are of those energies' mean size. By rev-vdW-DF2's static energies this ending would take up more Si even at the film's Si-poor limit, so a lone fragment here binds to a face that would probably be partly covered.", "method": "Plane-wave PAW DFT in our DFT code. rev-vdW-DF2 made the structures and vibrations, from starts that learned potentials proposed, and r²SCAN+rVV10, optB88-vdW and RPBE are single points on those structures. optB88-vdW is close kin to rev-vdW-DF2, so their agreement shows little, and RPBE has no dispersion, so it binds large fragments too weakly. A star marks what is adsorbed. Each fragment is alone in its cell on a clean face, where a film that grows is crowded and rough. Energies are electronic, with no zero-point energy unless they say so. The slab is Zr18Si36, with its lowest 30 atoms held, in a cell of 0.92 nm² by 25 Å, with a dipole correction. Its k-mesh is 2×2 shifted for structures and 3×3 for energies, which are extrapolated from a Gaussian smearing of 0.2 eV. Each energy had a search for lower electronic states. rev-vdW-DF2's also tested for a magnet, and the other methods have spin only where it found one. Wavenumbers are with the slab held still, so by the reduced mass the stretch of a bond to one of its atoms is too low, by up to about half where that atom is much the lighter. Reactants and products are each at their lowest found, and apart, from runs that aren't among those timed here. Free molecules and solids were relaxed in rev-vdW-DF2 too, in cells and meshes of their own, and each method has one cutoff for them and the slab. Atoms count as bonded within 1.22 times the sum of their covalent radii plus 0.1 Å, and hollows of different stacking aren't told apart.", "search": "The learned potential PET-MAD began 18 scans and 40 guesses with the bonds half made, and refined the lowest, which it also tried at 24 other places. Another learned potential climbed from 32 copies of the lowest tops. DFT tried 4 of the lowest paths, and a lower one may exist. Moves between sites and conformers are taken to be faster than the step. One calculator jumped between all these structures, which is the likely cause of any warning on its trajectory's energy.", "known_errors": ["Against 15 barriers of small molecules on Ru, Rh, Ir and NiAl, derived from measurements (three are those of functionals that match molecular beams, one of them RPBE), the mean absolute error was 0.41 eV (46% of the mean size) in rev-vdW-DF2, 0.50 (55%) in r²SCAN+rVV10, 0.35 (39%) in optB88-vdW and 0.16 (18%) in RPBE. On average rev-vdW-DF2 put the 7 from the gas 0.56 eV (77%) too low, the 5 splittings on the surface 0.29 eV (31%) too low and the 3 recombinations 0.28 eV (22%) too high. In rev-vdW-DF2, 29 differences between them of over 0.2 eV (0.87 on average) were 58% off, and 86% had the right sign. So rev-vdW-DF2 missed our pass mark (0.2 eV and 25%, with differences under 50% off and 85% right in sign). RPBE met it. Trends between faces are barely tested. No measured case had a halogen, a precursor or a large ligand, or was on Mo or a silicide.", "A random 162 steps were searched again on PET-MAD alone, about three times as hard and from another seed. In rev-vdW-DF2 its top was over 0.1 eV lower (about 14% of a typical barrier) in 24, and that much higher in 11. Only 10 of the lower ones were converged saddles that lead to the products, and those were at most 0.5 eV lower.", "As a test of the program alone, VASP made r²SCAN+rVV10 single points on the same structures for 1099 steps of smaller fragments without spin. Its barriers differed from our DFT code's by a mean 0.004 eV (0.6% of their mean size), and by at most 0.03."], "outcome": "The top is a saddle that was converged on DFT's forces, with a negative curvature along its mode. DFT relaxations from its two sides gave the structures before and after it. Those could stop at 0.05 eV/Å, so either may be a shelf and no true minimum.", "top_above_the_reactants_eV": {"rev-vdW-DF2": 0.68, "r²SCAN+rVV10": 0.82, "optB88-vdW": 0.69, "RPBE": 0.9, "range": "0.22 eV, 28% of their mean size (0.14 eV without RPBE)"}, "top_above_the_free_molecule_eV": {"rev-vdW-DF2": 0.09, "r²SCAN+rVV10": 0.23, "optB88-vdW": 0.08, "RPBE": 0.9, "range": "0.82 eV, 252% of their mean size (0.15 eV without RPBE)", "signs": "agree"}, "reaction_energy_eV": {"rev-vdW-DF2": -2.33, "r²SCAN+rVV10": -2.62, "optB88-vdW": -2.29, "RPBE": -2.1, "range": "0.52 eV, 22% of their mean size (0.33 eV without RPBE)", "signs": "agree"}, "rates": {"about": "By transition-state theory, at kT/h over the highest in free energy of the top and the two sides, with no tunnelling, diffusion or count of equivalent paths. Where two fragments meet, a constant is per site, and is to be multiplied by both coverages. The adsorbate's atoms vibrate harmonically on a rigid slab, with imaginary modes and those under 50 cm⁻¹ raised to that, which understates the entropy of what is loosely bound.", "°C": [200, 300, 400], "forward": {"rev-vdW-DF2_zero_point_change_to_the_top_eV": -0.09, "rev-vdW-DF2_prefactor_over_the_top_at_300_°C_per_s": "3.7e+12", "log10_rate_constant_per_s": {"rev-vdW-DF2": [6.2, 7.4, 8.2], "r²SCAN+rVV10": [4.7, 6.2, 7.2], "optB88-vdW": [6.1, 7.3, 8.1], "RPBE": [3.8, 5.4, 6.5], "range": [2.4, 2.0, 1.7], "range_without_RPBE": [1.5, 1.2, 1.0]}}, "backward": {"rev-vdW-DF2_zero_point_change_to_the_top_eV": -0.06, "rev-vdW-DF2_prefactor_over_the_top_at_300_°C_per_s": "2.6e+13", "log10_rate_constant_per_s": {"rev-vdW-DF2": [-18.1, -12.5, -8.6], "r²SCAN+rVV10": [-22.6, -16.2, -11.8], "optB88-vdW": [-17.7, -12.2, -8.3], "RPBE": [-18.0, -12.4, -8.5], "range": [4.9, 4.0, 3.5], "range_without_RPBE": [4.9, 4.0, 3.5]}}, "from_the_gas": {"about": "Of an ideal gas that is trapped at every collision, and then either leaves or takes this step, on 15 sites a nm².", "collisions_per_site_and_s_at_10_Pa": [8300.0, 7500.0, 6900.0], "log10_chance_per_collision": {"rev-vdW-DF2": [-3.4, -3.1, -2.9], "r²SCAN+rVV10": [-4.9, -4.3, -3.9], "optB88-vdW": [-3.2, -3.0, -2.8], "RPBE": [-12.0, -10.3, -9.0], "range": [8.8, 7.3, 6.2], "range_without_RPBE": [1.7, 1.3, 1.1]}}}, "in_rev-vdW-DF2": {"apart": {"CH3Br*": "Br to 1 Zr", "Br*": "Br to 1 Si and 1 Zr", "CH3*": "C to 1 Si and 1 Zr; H to 1 Zr"}, "along_the_path": {"before": {"eV_against_the_top_on_the_structures_mesh": -0.44, "parting_C1–Br5_Å": 2.04, "bonded": "Br to 1 Si and 2 Zr"}, "top": {"eV_against_the_top_on_the_structures_mesh": 0.0, "parting_C1–Br5_Å": 2.67, "bonded": "Br to 1 Si and 2 Zr"}, "after": {"eV_against_the_top_on_the_structures_mesh": -2.31, "parting_C1–Br5_Å": 3.38, "bonded": "C to 1 Si; Br to 1 Si and 2 Zr"}}, "at_the_top": {"bonds_to_the_slab_Å": {"Br5–Si(s)": [2.6], "Br5–Zr(s)": [2.83, 2.88]}, "own_bonds_Å": {"C1–H2": 1.09, "C1–H3": 1.09, "C1–H4": 1.09}, "bader_charge_e": -0.54, "bader_charges_e": {"C1": -0.17, "H2": 0.04, "H3": 0.01, "H4": 0.04, "Br5": -0.45}, "work_function_eV": {"clean": 4.95, "with_it": 4.65}, "d_band_centre_of_the_bonded_atoms_when_clean_eV": 1.31, "largest_move_of_a_slab_atom_Å": 0.31, "wavenumbers_cm-1": "240i 59 91 112 122 132 179 443 507 858 1359 1372 2993 3135 3150", "structure_Å": "C1 0.00 0.00 2.25; H2 -0.77 -0.56 2.78; H3 0.79 -0.60 1.80; H4 0.35 0.92 2.72; Br5 -1.88 1.52 1.13; Zr(s) -3.07 0.17 -1.05; Zr(s) -1.02 3.21 -1.03; Si(s) -3.81 2.88 0.05"}}, "notes": ["No barrier was sought between the gas and its adsorbed state."], "run_times": ["a search for a fragment's poses with the learned potential PET-MAD (59 atoms): 127 s on 16 vCPUs (AMD EPYC).", "a search for a step's saddles with the learned potential PET-MAD (59 atoms): 955 s on 16 vCPUs (Intel Xeon).", "rev-vdW-DF2 search for a saddle and its ends in our DFT code, with the learned potential PET-MAD choosing the steps, 2 runs (59 atoms): 293 to 1,365 s each on 16 vCPUs (AMD EPYC, Intel Xeon).", "rev-vdW-DF2 relaxation of a slab in our DFT code (54 atoms): 18 s on 16 vCPUs (AMD EPYC).", "rev-vdW-DF2 single point on a slab in our DFT code, with a search for lower electronic states, 3 runs (54 to 59 atoms): 11 to 132 s each on 16 vCPUs (AMD EPYC).", "r²SCAN+rVV10 single point on a slab in our DFT code, with a search for lower electronic states, 2 runs (54 to 59 atoms): 56 to 105 s each on 16 vCPUs (AMD EPYC, Intel Xeon).", "optB88-vdW single point on a slab in our DFT code, with a search for lower electronic states, 2 runs (54 to 59 atoms): 23 to 50 s each on 16 vCPUs (AMD EPYC, Intel Xeon).", "RPBE single point on a slab in our DFT code, with a search for lower electronic states, 2 runs (54 to 59 atoms): 16 to 61 s each on 16 vCPUs (AMD EPYC, Intel Xeon).", "searches for saddles and their ends with a learned potential, and not DFT (59 atoms): 51 s on one shared H100.", "rev-vdW-DF2 force constants of an adsorbate by finite differences in our DFT code (59 atoms): 411 s on 16 vCPUs (Intel Xeon)."]}